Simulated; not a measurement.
{"formula": "DyNi2B2C", "space_group": "I4/mmm", "property": "orbital make-up of the electronic states", "method": {"name": "r²SCAN, with Löwdin's projections of the states", "program": "our DFT code", "known_error": "In our tests on 61 crystals, our DFT code and VASP agreed within 0.05 eV on a centre and 1 point on a share nine times in ten, but another choice of orbitals often changes a share by 10 to 60% of itself, and typically moves a centre by 0.1 eV, or by 0.3 for an early metal's d and 0.7 for a metal's p."}, "notes": ["Our DFT code projects the states on free atoms' orbitals, made orthogonal by Löwdin's method, and our own script averages over energy, so counts and shares are approximate.", "A shell's centre is the mean energy of the middle 80% of its filled states, over all its element's atoms, and its marks are the means around their 10% and 90% points. Its count includes its share of the bonds, so a formally empty shell has one too.", "Energies are from the Fermi level, and states are counted down to −12 eV, or −17 for Dy 5d, B 2p and C 2p. A shell may have gaps between its marks, so its centre is a mean and needn't be a level. Weight in a distant band can pull a mark far out, and the centre too.", "Densities of states are of both spins, and are converged to about 5%, except beside narrow peaks and in dips. Those at the Fermi level are averaged over about 0.1 eV, so beside a steep edge they take in its tail.", "The rest of the states lies in shells that aren't named, such as most elements' outer s, or in no orbital, as between the atoms. Most metals' empty p shells aren't projected on, so their neighbours' counts and shares take in part of that weight.", "The d shell of Dy is wide enough to take in part of the neighbours' states, so its weight in the filled states and at the Fermi level can be too high.", "The remaining notes are on the crystal's structure and ground state.", "Dy is calculated as trivalent, with its 4f electrons held in the core, so their moment and levels are left out. Its PAW file is pslibrary's, regenerated with an added f projector that was set by agreement with VASP."], "values": {"filled_shells": {"Dy 5d": {"electrons_per_atom": 2.0, "centre_eV": -4.08, "lower_mark_eV": null, "upper_mark_eV": -0.7}, "Ni 3d": {"electrons_per_atom": 8.8, "centre_eV": -2.61, "lower_mark_eV": -4.7, "upper_mark_eV": -1.4}, "B 2p": {"electrons_per_atom": 2.6, "centre_eV": -4.95, "lower_mark_eV": -9.0, "upper_mark_eV": -2.1}, "C 2p": {"electrons_per_atom": 3.3, "centre_eV": -5.06, "lower_mark_eV": -9.8, "upper_mark_eV": -1.5}}, "states_at_the_fermi_level_per_eV_per_atom": 0.53, "mean_states_per_eV_per_atom_in_ranges_from_the_fermi_level": {"−1.5 to 0 eV": 0.32, "−0.3 to 0 eV": 0.34, "0 to 0.3 eV": 0.52, "0 to 1.5 eV": 0.34}, "shares_at_the_fermi_level_percent": {"Ni 3d": 51, "Dy 5d": 17, "B 2p": 16, "C 2p": 3, "the rest": 13}, "states_at_the_fermi_level_per_eV_per_atom_of_its_element": {"Dy 5d": 0.55, "Ni 3d": 0.81, "B 2p": 0.25, "C 2p": 0.097}}, "structure": {"cell": {"a": 3.52, "c": 10.36}, "sites": [["Dy", "2a", 0, 0, 0], ["Ni", "4d", 0, 0.5, 0.25], ["B", "4e", 0, 0, 0.356], ["C", "2b", 0, 0, 0.5]], "relaxed_in": "r²SCAN", "starting_structure": "a calculated one from the Materials Project"}, "ground_state": {"method": "r²SCAN", "program": "our DFT code", "energy_above_hull_meV_per_atom": 0, "magnetic_order_without_4f_moments": "none"}, "notes_on_the_results": {"notes": ["Part of Dy 5d lies far down, among the s bands, which pull its lower mark down to −11.4 eV, so that isn't given as a value.", "Within 1.5 eV of the Fermi level the density of states, per eV and atom and averaged over about 0.1 eV, is highest (1.07) at the lower end of that range. Within 1.5 eV of the Fermi level it is lowest (0.15) at −0.45 eV."]}, "run_times": {"this_property": ["Our DFT code, r²SCAN single point with density of states (6 atoms, 11×11×11 k-mesh, 20×20×20 k-mesh for the density of states): 10 s on 16 vCPUs (AMD EPYC)."]}}